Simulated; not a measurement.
{"formula": "SmCo2P2", "space_group": "I4/mmm", "property": "magnetic moments under pressure", "method": {"name": "r²SCAN, from cells of slightly less and more volume with the shape and atoms relaxed, at 0 K", "program": "our DFT code", "known_error": "In our tests of r²SCAN on three strongly magnetic metals, the net moment's fall with pressure was within 12% of the measured one in two of them, but three times too small in YFe₂, and in 29 crystals whose d ln m/d ln V was 1 or more, another meta-GGA found no magnetic order in half, and typically differed by a factor of two in the rest; none of those tests used our PAW files with 4f in the core."}, "notes": ["The remaining notes are on the crystal's structure and ground state.", "Sm is calculated as trivalent, with its 4f electrons held in the core, so their moment and levels are left out. Its PAW file is pslibrary's, regenerated with an added f projector that was set by agreement with VASP.", "r²SCAN can give a metal moments that are too large, or that the real one lacks, and can choose the wrong order."], "caution": "The crystal's structure or ground state is in some doubt; see the notes after the results.", "structure": {"cell": {"a": 3.876, "c": 9.484}, "sites": [["Sm", "2a", 0, 0, 0], ["Co", "4d", 0, 0.5, 0.25], ["P", "4e", 0, 0, 0.367]], "relaxed_in": "r²SCAN", "starting_structure": "a calculated one from the Materials Project"}, "values": {"log_moment_slope_with_log_volume": 0.91, "hydrostatic_bulk_modulus_GPa": 139}, "ground_state": {"method": "r²SCAN", "program": "our DFT code", "energy_above_hull_meV_per_atom": 0, "magnetic_order_without_4f_moments": "antiferromagnetic", "kind_of_order_is_decided_in_this_method": false}, "notes_on_the_results": {"notes": ["With 2% less and more volume (steps of 0.02 in ln V), and the shape and atoms relaxed, in the same magnetic order, the pressure changes by +2.96 and −2.60 GPa, which is a bulk modulus of 139 GPa. Each 1% of volume changes a by 0.25% and c by 0.50%.", "The integral of the spin density's size, which is 0.42 μB per atom, changes by −1.84% when squeezed and by +1.79% when stretched, so d ln m/d ln V is 0.91.", "The remaining notes are on the crystal's structure and ground state.", "Learned potentials relaxed some other structures of this formula and put them higher, and DFT didn't calculate them, so one may still be lower.", "The magnetic order is undecided, since the lowest states are too close to rank with confidence."]}, "run_times": {"this_property": ["Our DFT code, r²SCAN relaxation in a fixed cell, 7 runs (10 atoms, 600 k-points, spin-polarised): from 17 s (1 step) to 31 s (3 steps) on 16 vCPUs (AMD EPYC), summing to 2.6 min."]}}